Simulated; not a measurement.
{"formula": "Rb2TlF3", "space_group": "C2/m", "property": "band gap", "method": {"name": "HSE06, without phonons or spin–orbit coupling, but for the values that name the coupling", "program": "dft", "known_error": "In our tests on ten halides of Tl or Pb, HSE06 without spin–orbit coupling missed the measured gap by 0.3 eV on average, either way."}, "notes": ["The change that spin–orbit coupling makes to the gap is from HSE06 made self-consistent with it.", "In our tests on five halides of Tl or Pb, HSE06's gap with the coupling was 0.4 to 1.0 eV narrower than the measured one.", "Coordinates of k are in the reciprocal axes of the conventional cell."], "values": {"band_gap_eV": 5.16, "gap_type": "direct", "valence_top_at": "zone-boundary point k = (0, 0, 0.5)", "conduction_bottom_at": "zone-boundary point k = (0, 0, 0.5)", "least_direct_gap_eV": 5.16, "band_gap_with_spin_orbit_eV": 4.97, "gap_type_with_spin_orbit": "indirect, but nearly direct", "least_direct_gap_with_spin_orbit_eV": 4.99}, "structure": {"cell": {"a": 6.868, "b": 11.895, "c": 6.88, "beta": 109.43}, "sites": [["Rb", "2a", 0, 0, 0], ["Rb", "2d", 0, 0.5, 0.5], ["Rb", "4g", 0, 0.3325, 0], ["Tl", "4h", 0, 0.1665, 0.5], ["F", "4i", 0.2487, 0, 0.7503], ["F", "8j", 0.2496, 0.1675, 0.251]], "relaxed_in": "r²SCAN", "starting_structure": "a calculated one from the Alexandria database"}, "ground_state": {"method": "r²SCAN", "program": "dft", "energy_above_hull_meV_per_atom": 18, "band_gap_eV": 4.4, "band_gap_with_spin_orbit_eV": 4.21, "magnetic_order": "none"}, "notes_on_the_results": {"notes": ["The valence bands are as high at a point near k = (0.1, 0, −0.26), to within 0.01 eV."]}, "run_times": {"this_property": ["HSE06 single point with band energies, 2 runs (12 atoms): 10 s (3×3×3 k-mesh, bands at 8 k-points) and 10 s (20 k-points, bands at 4 k-points) on 16 vCPUs (AMD EPYC).", "HSE06+SOC single point with band energies (12 atoms, 20 k-points, bands at 4 k-points): 96 s on 16 vCPUs (Intel Xeon).", "Together these used 31 vCPU-minutes."]}}